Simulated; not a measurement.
{"formula": "BaSrNF", "space_group": "R3m", "property": "surface energy and band edges", "of": {"face": "(0 0 0 1)", "terminations": ["half a plane of F, with Sr at 1.54 Å beneath it as cut", "half a plane of F, with Ba at 2.18 Å beneath it as cut"]}, "method": {"name": "r²SCAN on a slab", "program": "dft"}, "notes": ["The cut leaves half of one plane on each side, and a face that ends in a whole plane can have very different values.", "The cut breaks 12.0 Ba–F (3.09 Å) and 12.0 Sr–F (2.68 Å) bonds per nm², for the two new faces together.", "The slab's two sides differ, so its energy and stress are their means, and any pair of numbers is in the order of the terminations.", "The slab is bare and stoichiometric. A learned potential (PET-OMat) chose its cut.", "The remaining notes are on the crystal's structure and ground state.", "The gap in r²SCAN is typically 20 to 30% too narrow, by our tests."], "caution": "Some of these results are doubtful; see the notes after them.", "values": {"mean_surface_energy_J_per_m2": null, "ionisation_energy_eV": null, "electron_affinity_eV": null}, "structure": {"cell": {"a": 3.795, "c": 19.904}, "sites": [["Ba", "3a", 0, 0, 0], ["Sr", "3a", 0, 0, 0.1864], ["N", "3a", 0, 0, 0.5921], ["F", "3a", 0, 0, 0.776]], "relaxed_in": "r²SCAN", "starting_structure": "a calculated one from the Alexandria database", "slab": {"atoms": 24, "thickness_A": 19.9, "surface_cell": {"a": 3.79, "b": 6.57, "gamma": 90.0}}}, "ground_state": {"method": "r²SCAN", "program": "dft", "energy_above_hull_meV_per_atom": 16, "magnetic_order": "none"}, "notes_on_the_results": {"notes": ["As cut, the slab has an electric field inside, from a polar cut or from charge that passes between its sides, and it wasn't relaxed. Another termination of this face needn't have one. Such a field tilts a slab's levels, and makes its energy depend on its thickness. So its figures are unreliable, and none is given as a value."], "on_the_method": {"known_error": "None applies, since it gives no value."}}, "run_times": {"this_property": ["The learned potential PET-OMat, first guess at the structure, which DFT may not use (4 atoms): 13 s on 4 vCPUs (AMD EPYC).", "The learned potential PET-OMat, screening and relaxations of candidate slabs, 6 runs (at most 128 atoms): from 26 s (1 face) to 2.3 min (13 faces) on 16 vCPUs (AMD EPYC), summing to 5.3 min.", "r²SCAN single point, 19 runs: from 11 s (24 atoms, 24 k-points, cell with vacuum) to 4.1 min (80 atoms, 40 k-points, cell with vacuum) on 16 vCPUs (AMD EPYC), summing to 20 min.", "r²SCAN single point, 15 runs: from 6 s (4 atoms, 144 k-points) to 98 s (4 atoms, 2,400 k-points) on 4 vCPUs (AMD EPYC), summing to 6.9 min.", "r²SCAN relaxation in a fixed cell, 2 runs (cell with vacuum): 20 s (28 atoms, 9 k-points, 5 steps) and 66 s (40 atoms, 16 k-points, 8 steps) on 16 vCPUs (AMD EPYC).", "r²SCAN single point with band energies (40 atoms, 25 k-points, bands at 20 k-points, cell with vacuum): 64 s on 16 vCPUs (AMD EPYC).", "r²SCAN single point with band energies (4 atoms, 108 k-points, bands at 1 k-point): 5 s on 4 vCPUs (AMD EPYC).", "HSE06 single point with band energies (4 atoms, 108 k-points, bands at 2 k-points): 11 s on 16 vCPUs (AMD EPYC).", "HSE06 single point (28 atoms, 9 k-points, cell with vacuum): 43 s on 16 vCPUs (AMD EPYC).", "Together these used 8.2 vCPU-hours.", "These runs were for 9 cuts of its faces together."]}}